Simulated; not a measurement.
{"formula": "CrO2", "space_group": "P4_2/mnm", "property": "orbital make-up of the electronic states", "method": {"name": "r²SCAN+U (U = 1 eV on Cr), with Löwdin's projections of the states", "program": "our DFT code", "known_error": "In our tests on eleven compounds of Cr to Ni, VASP's U, which acts on other orbitals than our DFT code's, gave the d states 1 to 9 points more of the valence edge, in one made the lowest empty state another band's, and moved the d states' centre up by up to 0.4 eV and the anion's p down by up to 0.6 in the five where those were compared, while another choice of orbitals often changes a share by 10 to 60% of itself."}, "notes": ["Our DFT code projects the states on free atoms' orbitals, made orthogonal by Löwdin's method, and our own script averages over energy, so counts and shares are approximate.", "A shell's centre is the mean energy of the middle 80% of its filled states, over all its element's atoms, and its marks are the means around their 10% and 90% points. Its count includes its share of the bonds, so a formally empty shell has one too.", "What a shell has below the lowest energy that is counted, as in the 2s bands of N, O and F, is left out, so its count can be short.", "Energies are from the Fermi level, and states are counted down to −12 eV. A shell may have gaps between its marks, so its centre is a mean and needn't be a level. Weight in a distant band can pull a mark far out, and the centre too.", "The U lowers the filled states of the shell that it acts on and raises the empty ones, so these figures depend on its size.", "Densities of states are of both spins, and are converged to about 5%, except beside narrow peaks and in dips. Those at the Fermi level are averaged over about 0.1 eV, so beside a steep edge they take in its tail.", "The rest of the states lies in shells that aren't named, such as most elements' outer s, or in no orbital, as between the atoms. Most metals' empty p shells aren't projected on, so their neighbours' counts and shares take in part of that weight.", "The remaining notes are on the crystal's structure and ground state.", "r²SCAN+U can choose the wrong magnetic order, or give one to a crystal that really has none."], "caution": "The crystal's structure or ground state is in some doubt; see the notes after the results.", "values": {"filled_shells": {"Cr 3d": {"electrons_per_atom": 3.9, "centre_eV": -3.4, "lower_mark_eV": -6.2, "upper_mark_eV": -0.9}, "O 2p": {"electrons_per_atom": 4.8, "centre_eV": -3.82, "lower_mark_eV": -6.1, "upper_mark_eV": -1.4}}, "states_at_the_fermi_level_per_eV_per_atom": 0.14, "mean_states_per_eV_per_atom_in_ranges_from_the_fermi_level": {"−1.5 to 0 eV": 0.47, "−0.3 to 0 eV": 0.15, "0 to 0.3 eV": 0.16, "0 to 1.5 eV": 0.22}, "shares_at_the_fermi_level_percent": {"O 2p": 53, "Cr 3d": 44, "the rest": 3}, "states_at_the_fermi_level_per_eV_per_atom_of_its_element": {"Cr 3d": 0.18, "O 2p": 0.11}}, "structure": {"cell": {"a": 4.41, "c": 2.925}, "sites": [["Cr", "2a", 0, 0, 0], ["O", "4f", 0.3025, 0.3025, 0]], "relaxed_in": "r²SCAN+U (U = 1 eV on Cr)", "starting_structure": "a measured one from the Crystallography Open Database"}, "ground_state": {"method": "r²SCAN+U", "program": "our DFT code", "energy_above_hull_meV_per_atom": 0, "magnetic_order": "ferromagnetic"}, "notes_on_the_results": {"notes": ["Within 1.5 eV of the Fermi level the density of states, per eV and atom and averaged over about 0.1 eV, is highest (0.73) at −1.40 eV. Within 1.5 eV of the Fermi level it is lowest (0.000) at the upper end of that range.", "The remaining notes are on the crystal's structure and ground state.", "The electrons with a U may settle in several states, and this is the lowest that a search found in this cell.", "The crystal comes out as a metal with its U, which suits insulators: a U favours moments, and an order of charges or orbitals that would open a gap can be missed."]}, "run_times": {"this_property": ["Our DFT code, r²SCAN+U single point with density of states (6 atoms, 768 k-points, 4,950-point k-mesh for the density of states, spin-polarised): 23 s on 16 vCPUs (AMD EPYC)."]}}